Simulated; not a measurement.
{"formula": "MnOF3", "space_group": "C2/c", "property": "magnetic ordering temperature, exchange couplings and magnons", "method": {"name": "r²SCAN+U+rVV10 (U = 1.7 eV on Mn) fit to collinear orders' energies, with a classical Monte Carlo", "program": "The DFT code and UppASD 6.0.2", "known_error": "On oxides and fluorides with a U it was mostly too low, and came within a quarter of the measured ordering temperature for 7 of 9 in our first test but only 1 of 11 in a second, where it gave 0.1 to 2 times the measured one, and it was far too high for a ferromagnetic iodide."}, "notes": ["These values belong to the calculated collinear order, which may well not be the real one, and another order would have others.", "The couplings are from the energies of collinear orders, with the relaxed crystal held. 27 runs were made, in cells of up to 40 atoms. The k-meshes have 36 to 80 points.", "The Curie–Weiss temperature is much rougher than an ordering temperature, and can have the wrong sign where couplings compete.", "With a U the couplings and magnons may still be too strong. Classical spins order too low, which can hide that in the temperature.", "An element's sites are numbered as they come in the structure.", "The remaining notes are on the crystal's structure and ground state.", "In our tests on five chlorides and bromides, the gap in r²SCAN with a U was up to 1.5 eV too narrow. We have tested no fluoride, whose gap may be several eV too narrow.", "r²SCAN+U+rVV10 can choose the wrong magnetic order, or give one to a crystal that really has none."], "caution": "Some of these results are doubtful; see the notes after them.", "structure": {"cell": {"a": 7.679, "b": 12.746, "c": 5.547, "beta": 98.06}, "sites": [["Mn", "4e", 0, 0.1628, 0.25], ["Mn", "4e", 0, 0.8117, 0.25], ["O", "8f", 0.0745, 0.4903, 0.0435], ["F", "8f", 0.0656, 0.2783, 0.5179], ["F", "8f", 0.099, 0.0889, 0.5623], ["F", "8f", 0.1947, 0.1614, 0.103]], "relaxed_in": "r²SCAN+U+rVV10 (U = 1.7 eV on Mn)", "starting_structure": "a calculated one from the Alexandria database"}, "values": {"neel_temperature_K": null}, "ground_state": {"method": "r²SCAN+U+rVV10", "program": "dft", "energy_above_hull_meV_per_atom": 152, "magnetic_order": "antiferromagnetic", "kind_of_order_is_decided_in_this_method": false}, "notes_on_the_results": {"notes": ["The fit is too poor for any of the figures below to be given as a value. Such a misfit comes from couplings of more than two spins, from orbitals that are filled differently in different orders, or from longer couplings than could be fitted.", "They are fitted to E = −Σ J e·e over pairs of unit vectors, so a positive J favours parallel spins. There are 7 couplings, out to 5.3 Å, which take in those of longer bonds. Of the couplings, 6 are too small to tell from none, and taken as none. The fit misses the energies by 190 meV per spin, where those energies span 720 meV per spin. The spins are Mn1 4.5 and Mn2 5.7 μB, by the orders' net moments.", "The chief couplings in meV, each with the first atom's number of such neighbours: Mn1–Mn1 +310.3 (2 at 4.99 Å).", "All of one atom's couplings add up to: Mn1 +621, Mn2 0.00 meV.", "In the model this order is stable against every small turn, so no spiral, canting or other order lies lower.", "In a classical Monte Carlo (UppASD) it orders at 50 K, against 2400 K in mean field. Its couplings of over a twentieth of the strongest join the spins only into chains. The Monte Carlo's figure then rests on what little holds the order together, and on the shape of the sample that was simulated, so it isn't given as a value. Whether and where the real crystal orders would also depend on quantum fluctuations and on the anisotropy, which is left out. The Curie–Weiss temperature is +912 K.", "Magnons, by UppASD's linear spin-wave theory without anisotropy: their band is 552 meV wide, and a softer mode lies below the long waves, so no speed is given for them.", "With the same couplings, quantum spins that all had one S would have mean-field and Curie–Weiss temperatures (S + 1)/S times as large as these classical ones. But the model's moments differ in size, and if the real spins do too, no such factor holds.", "The remaining notes are on the crystal's structure and ground state.", "The crystal holds O₂ or O₃ units that are hardly reduced. They gain from oxygen's fitted energy without having reacted, so it looks more stable than it is.", "The magnetic order is undecided, since the lowest states are too close to rank with confidence."]}, "run_times": {"this_property": ["r²SCAN+U+rVV10 single point, 27 runs (spin-polarised): from 14 s (20 atoms, 80 k-points) to 67 s (40 atoms, 36 k-points) on 16 vCPUs (AMD EPYC), summing to 16 min.", "UppASD, classical Heisenberg Monte Carlo temperature scan with the model's ground state and spin waves (8 spins and 4 couplings per cell, supercells of some thousands of spins): 29 s on 16 vCPUs (Intel Xeon).", "Together these used 4.5 vCPU-hours."]}}